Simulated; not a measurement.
{"series": "The hops that limit the travel of guests with a vacancy of Au in fcc Au", "what_changes": "the guest", "about": "These values are gathered from the members' own records, and the series may have further members that aren't given here. A pair of members is compared in the methods that have both. The methods disagree on it if two put it in opposite orders, each by more than any stated margin, and it's otherwise too close to tell if one is within that margin. Signs are counted likewise. A percentage is null where the mean size is within the margin. Agreement between methods doesn't show that they're right.", "quantities": [{"quantity": "the migration volume, in Å³", "methods_and_checks": ["Plane-wave PAW DFT, from supercells' stresses, with each method on its own lattice. This kind missed its check against measurements. The main methods missed five measured migration volumes, all small and four of them in metals, by 93% of their mean size on average, and one in its sign. PBEsol came within 15% on average of ten activation volumes of diffusion in Cu, Ag, Au and Al, but those are mostly the vacancy's formation. Five interstitials' anisotropies at rest in bcc metals came within 4% on average, though four were measured only as one range. No compound or saddle's anisotropy was checked. The k-mesh suits the barrier and the migration volume, in which its error mostly cancels, but is coarse for each state's own relaxation volume and dipole. "], "members": [{"member": "Ag on a site of Au paired with a vacancy of Au", "note": "The atom that moves most is Ag.", "PBEsol": 2.9, "r²SCAN": 2.9, "RPBE": 3.4}, {"member": "Al on a site of Au paired with a vacancy of Au", "note": "The atom that moves most is Al.", "PBEsol": 2.9, "r²SCAN": 3.5, "RPBE": 3.6}, {"member": "Co on a site of Au paired with a vacancy of Au", "note": "The atom that moves most is Co.", "PBEsol": 3.8, "r²SCAN": 3.1, "RPBE": 3.8}, {"member": "Cu on a site of Au paired with a vacancy of Au", "note": "The atom that moves most is Cu.", "PBEsol": 2.9, "r²SCAN": 2.9, "RPBE": 3.3}, {"member": "Ga on a site of Au paired with a vacancy of Au", "note": "The atom that moves most is Au.", "PBEsol": 2.1, "r²SCAN": 2.2, "RPBE": 2.4}, {"member": "Ge on a site of Au paired with a vacancy of Au", "note": "The atom that moves most is Au.", "PBEsol": 2.0, "r²SCAN": 2.2, "RPBE": 2.6}, {"member": "In on a site of Au paired with a vacancy of Au", "note": "The atom that moves most is Au.", "PBEsol": 2.8, "r²SCAN": 2.9, "RPBE": 3.3}, {"member": "Mg on a site of Au paired with a vacancy of Au", "note": "The atom that moves most is Au.", "PBEsol": 3.3, "r²SCAN": 3.3, "RPBE": 3.7}, {"member": "Mn on a site of Au paired with a vacancy of Au", "note": "The atom that moves most is Mn.", "PBEsol": 3.3, "r²SCAN": 3.3, "RPBE": 3.6}, {"member": "Mo on a site of Au paired with a vacancy of Au", "note": "The atom that moves most is Mo.", "PBEsol": 3.8, "r²SCAN": 4.0, "RPBE": 4.7}, {"member": "Nb on a site of Au paired with a vacancy of Au", "note": "The atom that moves most is Nb.", "PBEsol": 2.8, "r²SCAN": 3.7, "RPBE": 4.0}, {"member": "Pd on a site of Au paired with a vacancy of Au", "note": "The atom that moves most is Pd.", "PBEsol": 3.0, "r²SCAN": 3.2, "RPBE": 3.8}, {"member": "Pt on a site of Au paired with a vacancy of Au", "note": "The atom that moves most is Pt.", "PBEsol": 2.9, "r²SCAN": 3.2, "RPBE": 4.0}, {"member": "Re on a site of Au paired with a vacancy of Au", "note": "The atom that moves most is Re.", "PBEsol": 4.5, "r²SCAN": 4.9, "RPBE": 5.8}, {"member": "Ru on a site of Au paired with a vacancy of Au", "note": "The atom that moves most is Ru.", "PBEsol": 4.5, "r²SCAN": 4.1, "RPBE": 5.6}, {"member": "Sn on a site of Au paired with a vacancy of Au", "note": "The atom that moves most is Au.", "PBEsol": 2.8, "r²SCAN": 2.9, "RPBE": 3.3}, {"member": "Ta on a site of Au paired with a vacancy of Au", "note": "The atom that moves most is Ta.", "PBEsol": 3.1, "r²SCAN": 4.0, "RPBE": 4.8}, {"member": "Ti on a site of Au paired with a vacancy of Au", "note": "The atom that moves most is Ti.", "PBEsol": 3.2, "r²SCAN": 4.0, "RPBE": 4.2}, {"member": "W on a site of Au paired with a vacancy of Au", "note": "The atom that moves most is W.", "PBEsol": 3.9, "r²SCAN": 4.5, "RPBE": 5.4}, {"member": "Zn on a site of Au paired with a vacancy of Au", "note": "The atom that moves most is Au.", "PBEsol": 2.1, "r²SCAN": 2.2, "RPBE": 2.6}, {"member": "Zr on a site of Au paired with a vacancy of Au", "note": "The atom that moves most is Zr.", "PBEsol": 2.1, "r²SCAN": 2.4, "RPBE": 2.6}, {"member": "a vacancy of Au", "note": "The hop is a nearest neighbour's into the vacancy, and no other path was searched.", "PBEsol": 2.7, "r²SCAN": 2.8, "RPBE": 3.2}, {"member": "vanadium on a site of Au paired with a vacancy of Au", "note": "The atom that moves most is V.", "PBEsol": 3.3, "r²SCAN": 3.8, "RPBE": 4.0}], "agreement": {"margin": 0.7, "all methods": {"on_each_member's_sign": {"agree": 23, "disagree": 0}, "on_each_pair's_order": {"agree": 90, "disagree": 0, "too_close_to_tell": 163}}, "r²SCAN against PBEsol": {"on_each_member's_sign": {"agree": 23, "disagree": 0}, "on_each_pair's_order": {"agree": 91, "disagree": 0, "too_close_to_tell": 162}, "mean_difference": 0.23, "mean_absolute_difference_as_percent_of_the_mean_size": 10.6, "mean_absolute_difference_in_changes_between_members_as_percent_of_their_mean_size": 54.1}, "RPBE against PBEsol": {"on_each_member's_sign": {"agree": 23, "disagree": 0}, "on_each_pair's_order": {"agree": 102, "disagree": 0, "too_close_to_tell": 151}, "mean_difference": 0.739, "mean_absolute_difference_as_percent_of_the_mean_size": 24.0, "mean_absolute_difference_in_changes_between_members_as_percent_of_their_mean_size": 61.5}}}]}